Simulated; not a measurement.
{"formula": "VWMoCr", "space_group": "F-43m", "property": "plasma frequency and Fermi velocity", "method": {"name": "r²SCAN", "program": "The DFT code and BoltzTraP2 26.3.1", "known_error": "In our tests on 28 metals, its plasma frequencies missed the measured ones by 13% in the median and were mostly too high, most of all in the magnets Fe and FeSn, at 1.7 and 2.6 times the measured."}, "notes": ["BoltzTraP2 interpolated the bands from 286 irreducible k-points. The sums over the Fermi surface are at 300 K, without spin–orbit coupling. The plasma frequency is Drude's, unscreened. All electrons are taken to have one mean free path λ, which isn't calculated. Correlations that make electrons heavier are left out.", "These are the figures of the magnetic order that is given, and can change much with that order.", "The remaining notes are on the crystal's structure and ground state.", "r²SCAN puts the magnetic metals Cr, Fe and Co too low in energy beside many of their compounds, so one that has been made can seem unstable, most of all where that element is among its competing phases.", "r²SCAN can give a metal moments that are too large, or that the real one lacks, and can choose the wrong order."], "values": {"plasma_frequency_eV": 5.82, "rms_fermi_velocity_1e5_m_per_s": 5.21, "resistivity_times_mean_free_path_1e-16_ohm_m2": 9.1, "spin_polarisation_of_current_percent": -33}, "structure": {"cell": {"a": 6.106}, "sites": [["V", "4a", 0, 0, 0], ["W", "4b", 0.5, 0.5, 0.5], ["Mo", "4c", 0.25, 0.25, 0.25], ["Cr", "4d", 0.75, 0.75, 0.75]], "relaxed_in": "r²SCAN", "starting_structure": "a calculated one from the Alexandria database"}, "ground_state": {"method": "r²SCAN", "program": "dft", "energy_above_hull_meV_per_atom": 96, "magnetic_order": "ferrimagnetic"}, "notes_on_the_results": {"notes": ["The mean plasma frequency is 3.37 eV for the majority spin and 4.74 eV for the minority spin, which add in squares. In these sums the two spins have 0.43 and 0.25 states per eV and atom, with root-mean-square velocities of 3.78 and 7.07 × 10⁵ m/s. With one relaxation time, the current's spin polarisation is 33%, in favour of the minority spin."]}, "run_times": {"this_property": ["r²SCAN single point with band energies, 5 runs (4 atoms, 16×16×16 k-mesh, spin-polarised): from 22 s (bands at 56 k-points) to 42 s (bands at 320 k-points) on 4 vCPUs (AMD EPYC), summing to 2.5 min.", "BoltzTraP2, band interpolation and Boltzmann transport, 3 runs (4 atoms, 9 bands): from 21 s (120 irreducible k-points) to 22 s (56 irreducible k-points) on 4 vCPUs (Intel Xeon), summing to 64 s.", "Together these used 14 vCPU-minutes."]}}